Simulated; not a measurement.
{"series": "HCHO* → CH2* + O* on Rh(111)", "what_changes": "the layer that covers the face", "about": "These values are gathered from the members' own records, and the series may have further members that aren't given here. A pair of members is compared in the methods that have both. The methods disagree on it if two put it in opposite orders, each by more than any stated margin, and it's otherwise too close to tell if one is within that margin. Signs are counted likewise. A percentage is null where the mean size is within the margin. Agreement between methods doesn't show that they're right.", "quantities": [{"quantity": "the top above the free molecule, in eV", "methods_and_checks": ["Plane-wave PAW DFT. rev-vdW-DF2 made the structures and vibrations, from starts that learned potentials proposed, and r²SCAN+rVV10, optB88-vdW and RPBE are single points on those structures. optB88-vdW is close kin to rev-vdW-DF2, so their agreement shows little. RPBE has no dispersion, so it binds large fragments too weakly, to the slab and to each other. A star marks what is adsorbed. Energies are electronic, with no zero-point energy unless they say so. PET-MAD ran with D3 dispersion. A covered cell keeps its whole layer, and no barrier to getting through that is counted. Against 15 barriers of small molecules on Ru, Rh, Ir and NiAl, derived from measurements (three are those of functionals that match molecular beams, one of them RPBE), the mean absolute error was 0.41 eV (46% of the mean size) in rev-vdW-DF2, 0.50 (55%) in r²SCAN+rVV10, 0.35 (39%) in optB88-vdW and 0.16 (18%) in RPBE. On average rev-vdW-DF2 put the 7 from the gas 0.56 eV (77%) too low, the 5 splittings on the surface 0.29 eV (31%) too low and the 3 recombinations 0.28 eV (22%) too high. In rev-vdW-DF2, 29 differences between them of over 0.2 eV (0.87 on average) were 58% off, and 86% had the right sign. So rev-vdW-DF2 missed our pass mark (0.2 eV and 25%, with differences under 50% off and 85% right in sign). RPBE met it. Trends between faces are barely tested. No measured case had a halogen, a precursor or a large ligand, or was on Mo or a silicide. That check is of clean faces. Among spectators only two values were checked, water's binding among O on Ru and CO's barrier to burning among O on Rh (with 0.44 of a layer, against the measured 0.5), and the mean absolute error was 0.18 eV (20% of the mean size) in rev-vdW-DF2, 0.33 (37%) in r²SCAN+rVV10, 0.18 (21%) in optB88-vdW and 0.27 (30%) in RPBE. These are too few for a pass."], "members": [{"member": "none", "rev-vdW-DF2": -0.03, "r²SCAN+rVV10": -0.25, "optB88-vdW": -0.03, "RPBE": 0.78}, {"member": "hfac*, 2 in the cell, or 1.3 a nm² (hfac is hexafluoroacetylacetonate, C5HO2F6)", "note": "Its own record lists doubts.", "rev-vdW-DF2": -0.1, "r²SCAN+rVV10": -0.3, "optB88-vdW": -0.13, "RPBE": 0.77}, {"member": "(Cp)*, 3 in the cell, or 1.9 a nm² (Cp is cyclopentadienyl, C5H5)", "note": "Its own record lists doubts.", "rev-vdW-DF2": -0.03, "r²SCAN+rVV10": -0.25, "optB88-vdW": -0.06, "RPBE": 0.85}, {"member": "(EtCp)*, 3 in the cell, or 1.9 a nm² (EtCp is ethylcyclopentadienyl, C7H9)", "note": "Its own record lists doubts.", "rev-vdW-DF2": 0.01, "r²SCAN+rVV10": -0.14, "optB88-vdW": -0.03, "RPBE": 0.61}, {"member": "(MeCp)*, 3 in the cell, or 1.9 a nm² (MeCp is methylcyclopentadienyl, C6H7)", "note": "Its own record lists doubts.", "rev-vdW-DF2": -0.04, "r²SCAN+rVV10": -0.22, "optB88-vdW": -0.08, "RPBE": 0.78}, {"member": "acac*, 3 in the cell, or 1.9 a nm² (acac is acetylacetonate, C5H7O2)", "note": "Its own record lists doubts.", "rev-vdW-DF2": -0.01, "r²SCAN+rVV10": -0.2, "optB88-vdW": -0.07, "RPBE": 0.94}, {"member": "Me-amd*, 4 in the cell, or 2.5 a nm² (Me-amd is N,N'-dimethylacetamidinate, C4H9N2)", "note": "Its own record lists doubts.", "rev-vdW-DF2": -0.05, "r²SCAN+rVV10": -0.28, "optB88-vdW": -0.08, "RPBE": 0.97}, {"member": "CH2CHCH2*, 3 in the cell, or 3.0 a nm²", "note": "Its own record lists doubts.", "rev-vdW-DF2": 0.0, "r²SCAN+rVV10": -0.24, "optB88-vdW": -0.01, "RPBE": 1.13}, {"member": "PF3*, 3 in the cell, or 3.0 a nm²", "note": "Its own record lists doubts.", "rev-vdW-DF2": -0.07, "r²SCAN+rVV10": -0.3, "optB88-vdW": -0.1, "RPBE": 0.85}, {"member": "Cl*, 6 in the cell, or 6.0 a nm²", "rev-vdW-DF2": 0.66, "r²SCAN+rVV10": 0.55, "optB88-vdW": 0.58, "RPBE": 1.53}, {"member": "CO*, 10 in the cell, or 9.9 a nm²", "rev-vdW-DF2": 0.72, "r²SCAN+rVV10": 0.46, "optB88-vdW": 0.69, "RPBE": 2.03}, {"member": "F*, 12 in the cell, or 11.9 a nm²", "note": "Its own record lists doubts. ", "rev-vdW-DF2": 1.86, "r²SCAN+rVV10": 1.5, "optB88-vdW": 1.91, "RPBE": 3.27}], "agreement": {"margin": 0.05, "all methods but RPBE": {"on_each_member's_sign": {"agree": 5, "disagree": 0, "too_close_to_tell": 7}, "on_each_pair's_order": {"agree": 34, "disagree": 1, "too_close_to_tell": 31}}, "all methods": {"on_each_member's_sign": {"agree": 3, "disagree": 9}, "on_each_pair's_order": {"agree": 32, "disagree": 12, "too_close_to_tell": 22}}, "r²SCAN+rVV10 against rev-vdW-DF2": {"on_each_member's_sign": {"agree": 5, "disagree": 0, "too_close_to_tell": 7}, "on_each_pair's_order": {"agree": 37, "disagree": 1, "too_close_to_tell": 28}, "mean_difference": -0.216, "mean_absolute_difference_as_percent_of_the_mean_size": 72.3, "mean_absolute_difference_in_changes_between_members_as_percent_of_their_mean_size": 13.1}, "optB88-vdW against rev-vdW-DF2": {"on_each_member's_sign": {"agree": 5, "disagree": 0, "too_close_to_tell": 7}, "on_each_pair's_order": {"agree": 37, "disagree": 0, "too_close_to_tell": 29}, "mean_difference": -0.0275, "mean_absolute_difference_as_percent_of_the_mean_size": 12.0, "mean_absolute_difference_in_changes_between_members_as_percent_of_their_mean_size": 6.6}, "RPBE against rev-vdW-DF2": {"on_each_member's_sign": {"agree": 3, "disagree": 2, "too_close_to_tell": 7}, "on_each_pair's_order": {"agree": 35, "disagree": 3, "too_close_to_tell": 28}, "mean_difference": 0.966, "mean_absolute_difference_as_percent_of_the_mean_size": 323.7, "mean_absolute_difference_in_changes_between_members_as_percent_of_their_mean_size": 48.9}}}]}